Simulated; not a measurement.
{"formula": "Y8RhZn2", "space_group": "C2/m", "property": "electric field gradients and quadrupole couplings", "method": {"name": "r²SCAN", "program": "dft", "known_error": "In our tests on 74 crystals, none a known magnet or with a U, 83 quadrupole couplings lay typically 10% from the measured ones, but small ones can be far off, and in four salts with nearly degenerate d orbitals Fe's Mössbauer splittings were mostly 1.6 to 3 times too large."}, "notes": ["The gradients are for atoms at rest. Vzz is the tensor's principal value of largest size. A coupling is the size of eQVzz/h, for the isotope's tabulated quadrupole moment Q (Stone, IAEA, INDC(NDS)-0833, 2021). A site's number counts its element's sites in the structure's order.", "The gradients are those of the magnetic state, whose order, uneven filling of the orbitals or slight distortion can give a site a gradient or an asymmetry that the structure's symmetry forbids. Where it makes a site's atoms differ, the largest is given. An NQR line leaves out the hyperfine field of that order, which would split it."], "caution": "Some of these results are doubtful; see the notes after them.", "structure": {"cell": {"a": 17.618, "b": 5.139, "c": 6.718, "beta": 105.05}, "sites": [["Y", "4i", 0.0879, 0, 0.4352], ["Y", "4i", 0.1596, 0, 0.9668], ["Y", "4i", 0.2987, 0, 0.6778], ["Y", "4i", 0.4704, 0, 0.2123], ["Rh", "2a", 0, 0, 0], ["Zn", "4i", 0.3106, 0, 0.2668]], "relaxed_in": "r²SCAN", "starting_structure": "a calculated one from the Alexandria database"}, "values": {"sites": {"Y1": {"Vzz_1e21_V_per_m2": -4.68, "asymmetry": 0.31}, "Y2": {"Vzz_1e21_V_per_m2": -4.59, "asymmetry": 0.17}, "Y3": {"Vzz_1e21_V_per_m2": -0.44, "asymmetry": 0.27}, "Y4": {"Vzz_1e21_V_per_m2": 3.44, "asymmetry": 0.39}, "Rh": {"Vzz_1e21_V_per_m2": -4.47, "asymmetry": 0.33}, "Zn": {"Vzz_1e21_V_per_m2": -4.13, "asymmetry": 0.45, "Vzz_axis": "along b", "isotope": "67Zn", "quadrupole_coupling_size_MHz": 12.2, "highest_NQR_line_MHz": 3.53}}}, "ground_state": {"method": "r²SCAN", "program": "dft", "energy_above_hull_meV_per_atom": 57, "magnetic_order": "ferromagnetic", "kind_of_order_is_decided_in_this_method": false}, "notes_on_the_results": {"notes": ["At Y1, Y2, Y3, Y4 and Rh, a coarser mesh of k-points may change the gradient by up to a quarter, or by 0.04 × 10²¹ V/m² where it is small.", "The remaining notes are on the crystal's structure and ground state.", "The magnetic order is undecided, since the lowest states are too close to rank with confidence. DFT often gives a metal weak moments that the real one lacks, so this one's may not be real."]}, "run_times": {"this_property": ["r²SCAN single point with electric field gradients, 2 runs (11 atoms, spin-polarised): 54 s (320 k-points) and 98 s (800 k-points) on 16 vCPUs (AMD EPYC)."]}}